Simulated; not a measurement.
{"film": "amorphous In–Ga–Zn oxide (In:Ga:Zn = 1:1:2)", "defect": "two H in an oxygen vacancy", "method": "Plane-wave PAW DFT in VASP 6.6.1, with the potentials In_d, Ga_d_GW, Zn, O and H, at 450 eV, in a periodic amorphous cell of about 72 metal atoms, made self-consistent at the one k-point (¼, ¼, ¼). Each run begins with a rough one in PBEsol, which in a charged cell gives a BRMIX warning, as it starts from neutral atoms. Every run is a single point at a structure that r²SCAN relaxed in our DFT code, in a cell that a learned potential had quenched. A defect's structure is a minimum from a search about one site. It needn't be the lowest there, nor its charge the stable one. The cell has one defect for about 100 O, and a uniform background cancels any charge. Its O are matched to the perfect film's by the least movement, which also names any vacant site, and a distance from the defect is from the nearest of that site and its H. r²SCAN and LAK are meta-GGAs, and HSE06 is a screened hybrid. A shift is a core electron's binding energy, as XPS sees it, less its element's mean in the perfect cell. An initial-state shift has no hole, and is that of the depth of r²SCAN's 1s level, for the metals too. A shift with the hole comes from the cost in total energy of taking an electron from one atom's O 1s, In 3d, Ga 2p or Zn 2p shell and out of the cell, while the valence electrons relax, without spin, and the atoms and the other core electrons are held. That cost less the 1s level's depth is set against its mean over eight O, or two atoms of that metal, drawn at random from the perfect cell, and the difference is added to the initial-state shift. A defect's cell is aligned with the perfect one on the levels of the half of the atoms that lie furthest from the defect. The atoms described are any hydroxyl's O, the nearest metal to any H on metal and, where electrons are trapped, the nearby metal or pair of metals whose spheres gain most s electrons in r²SCAN. Beside an H, those must also match the metals that hold the electrons in our DFT code. If that leaves no O or no metal, the most changed one is added, which is that within 4 Å whose 1s level the defect moves most, up or down. In, Ga and Zn count as bonded to O within 2.65, 2.35 and 2.5 Å, and to H within 2.45, 2.2 and 2.25, and H to O within 1.3.", "film's_making": "The film is modelled by 8 cubic, periodic and stoichiometric cells of 162 atoms, with no surface and no hydrogen of their own. A learned potential cooled each from a melt, at 30 K/ps from 1,900 to 700 K, at no pressure. Most compositions were cooled more slowly, but those like this one then tend to crystallise. r²SCAN relaxed the cells to zero pressure, though a cube keeps a shear stress of about 1 GPa, and aged them: it put a vacancy (neutral, and +2) or a proton at each O, or a hydride beside each metal atom, relaxed, undid that and relaxed again, and kept any form that was over 0.04 eV lower with no O–O or metal–metal bond. A wider search can still find lower ones. A sputtered or ALD film isn't made so, and its structure may differ.", "known_errors": "An initial-state shift can have the wrong sign beside a defect: in our first 450 or so defects, r²SCAN's hole added 0.4 to 1.0 eV at a hydroxyl, and took 0.3 to 1.0 eV from a metal with trapped electrons, 0.2 ± 0.1 from a hydride's metal and 0.1 ± 0.2 from an O beside a vacancy. Beside a charged defect that was alone, with no free carriers, the shifts would be roughly 0.2 eV higher for each positive charge and lower for each negative one, which can be 100% of them, and that isn't added. The few drawn atoms leave the zero of the shifts with a hole unsure by about 0.04 eV, or 8% of a shift of 0.5 eV. In five defects' cells, a cutoff of 600 eV or four k-points moved r²SCAN's shifts by at most 0.01 eV, or 2% of their mean size. Between gases, such shifts were within about 5% of those of PySCF with all electrons, though each metal had only two or three gases. No larger cell was tried, and no second code has repeated a film.", "lab_check": "Against hydroxyls' measured O 1s shifts in eight crystalline hydroxides and oxyhydroxides, r²SCAN's were 14% (0.16 eV) off on average, mostly too small, which passes our bar of 25%. LAK's and HSE06's were 12% off. In amorphous InGaZnO₄, ZnGa₂O₄ and ZnAl₂O₄, seven separations of O 1s from a metal's line, less the same in that metal's own oxide, were 92% (0.23 eV) off in r²SCAN, which misses that bar, though the sources themselves scatter by 0.1 to 0.3 eV. The shifts of metal–metal bonds in GaSe and InSe had the right sign and were 33% too small, but are too few for a test. No shift at a vacancy or a hydride was checked.", "series": "XPS shifts: pairs of H in oxygen vacancies in amorphous In–Ga–Zn oxide (In:Ga:Zn = 1:1:2)", "cell": {"name": "cell 2, site 126", "atoms_with_no_defect": "In18 Ga18 Zn36 O90", "side_Å": 12.79, "film's_density_g/cm³": 5.67}, "charge": "+2", "hydrogen_is": "one H on metal and a hydroxyl", "metals_about_the_vacant_site_in_the_perfect_film": "In3Zn", "atoms_within_4_Å_of_the_defect_or_described_below,_by_their_numbers_in_this_cell,_xyz_in_Å": "the vacant site: -0.07 0.26 -0.17; H 161: 0.00 0.00 0.00; H 162: -1.38 -2.85 1.24; O 80: -2.03 -2.20 1.56; Zn 58: 1.29 -0.37 1.07; O 75: -0.54 -4.66 1.09; In 3: 0.81 -0.66 -1.77; In 2: -2.23 -0.18 0.43; Zn 68: -3.39 -3.73 1.97; Ga 25: 0.82 -3.63 0.46; O 96: -0.65 0.52 -2.71; O 131: 0.15 -2.48 -0.86; O 94: -2.09 1.98 -0.23; In 1: 0.06 -1.84 3.39; O 137: 0.67 0.40 2.68; O 102: 1.34 -2.35 1.74; In 4: -1.62 -3.27 -1.59; In 17: -0.95 2.44 -1.84; O 77: 3.02 -0.10 0.38; O 141: -0.43 -3.80 4.00; O 119: -2.48 -1.29 -1.34; Zn 60: -0.53 -5.43 2.94; O 158: -3.26 -5.42 0.84; O 122: 2.26 0.63 -2.45; O 144: 1.05 3.07 -1.49; Zn 61: -1.54 -6.06 0.09; O 132: -2.73 0.70 2.27; O 100: -5.03 -3.01 1.04; O 99: -1.46 -0.71 4.23; O 107: -3.66 -3.84 -1.49; O 106: -3.70 -4.35 3.75; Zn 64: -2.00 -0.68 -3.23; Zn 70: -3.32 -0.69 3.70; In 5: -4.50 -2.04 -0.84; O 117: -1.41 -5.35 -1.76; Zn 41: -1.72 3.60 1.18; In 15: -1.14 1.41 3.57", "atoms": [{"line": "O 1s of atom 80", "is": "a hydroxyl's O", "neighbours_(and_how_many_O_each_metal_has)": "Zn at 2.09 Å (4 O), In at 2.32 Å (5 O); H at 0.975 Å", "from_the_defect_Å": 0.98, "in_the_perfect_film": "Zn at 2.01 Å (4 O), Zn at 2.09 Å (4 O), In at 2.26 Å (6 O), In at 2.37 Å (6 O)", "moved_from_there_Å": 0.35, "initial-state_shift_in_r²SCAN_eV": 0.92, "of_which_the_change_from_the_perfect_film_eV": 0.95, "shift_with_the_hole_eV": {"r²SCAN": 1.29, "LAK": 1.49, "HSE06": 1.3}}, {"line": "Zn 2p of atom 58", "is": "the nearest metal to an H on metal", "neighbours": "O at 1.88, 1.88 and 2.09 Å; H at 1.72 Å; nearest metal In at 2.90 Å", "from_the_defect_Å": 1.72, "in_the_perfect_film": "O at 1.88, 1.89, 1.97 and 2.14 Å; nearest metal In at 3.04 Å", "moved_from_there_Å": 0.11, "initial-state_shift_in_r²SCAN_eV": 1.05, "of_which_the_change_from_the_perfect_film_eV": 0.98, "shift_with_the_hole_eV": {"r²SCAN": 0.59, "LAK": 0.57, "HSE06": 0.63}}], "other_atoms_within_4_Å": {"columns": "the atom (and its neighbours), its distance from the defect in Å, its initial-state shift in r²SCAN, and the change in that from the perfect film, in eV", "rows": ["O 75 (GaZn2) 2.00 0.20 0.32", "In 3 (4 O and 1 H, was 5 O) 2.05 0.79 0.57", "In 2 (5 O and 1 H, was 6 O) 2.28 0.89 0.65", "Zn 68 (4 O) 2.31 0.15 0.03", "Ga 25 (4 O) 2.46 0.12 0.19", "O 96 (In2Zn2) 2.62 0.72 0.31", "O 131 (In2Ga) 2.62 0.43 0.14", "O 94 (In2Zn2) 2.66 0.82 0.58", "In 1 (5 O, was 6 O) 2.78 0.03 0.21", "O 137 (In3Zn) 2.79 0.13 0.34", "O 102 (InGaZn2) 2.81 0.83 0.20", "In 4 (5 O) 2.87 0.50 0.09", "In 17 (4 O, was 5 O) 2.88 0.88 0.48", "O 77 (GaZn2, was InGaZn2) 3.04 0.35 0.09", "O 141 (InGaZn) 3.07 -0.05 0.11", "O 119 (In3Zn) 3.09 0.48 0.15", "Zn 60 (4 O) 3.21 -0.21 0.20", "O 158 (GaZn3) 3.21 0.25 0.07", "O 122 (In3) 3.28 -0.07 0.21", "O 144 (In3Ga) 3.31 0.62 -0.09", "Zn 61 (4 O) 3.41 0.12 0.15", "O 132 (In2Zn2) 3.62 0.47 0.48", "O 100 (InZn3) 3.66 0.19 0.08", "O 99 (In2Zn2) 3.68 -0.08 0.28", "O 107 (In2GaZn) 3.69 0.09 0.01", "O 106 (GaZn2) 3.73 -0.26 0.08", "Zn 64 (4 O) 3.73 0.80 0.01", "Zn 70 (4 O) 3.81 0.41 0.21", "In 5 (5 O) 3.83 0.20 0.04", "O 117 (In2Zn2) 3.90 0.50 0.07", "Zn 41 (4 O) 3.96 0.22 0.17", "In 15 (6 O) 4.00 0.01 0.29"]}, "initial-state_shifts_in_r²SCAN_of_the_cell's_88_O_other_than_a_hydroxyl's": {"mean_change_from_the_perfect_film_of_the_18_within_4_Å_eV": 0.19, "greatest_eV": {"here": 0.89, "at_the_same_sites_in_the_perfect_film": 0.83}, "number_over_+0.8_eV": {"here": 4, "at_the_same_sites_in_the_perfect_film": 2}}, "rough_addition_to_the_shifts_beside_the_defect_if_it_were_alone,_with_no_background_or_free_carriers,_as_a_point_charge_in_the_film's_calculated_static_permittivity_eV": 0.46, "mean_seconds_for_one_hole_on_16_vCPUs,_with_the_last_two_starting_from_r²SCAN's_orbitals": {"the start in PBEsol": 237, "r²SCAN": 412, "LAK": 504, "HSE06": 2906}, "run_times": ["r²SCAN ground state, with core levels and field gradients, in VASP, 2 runs (162 to 163 atoms): 608 to 698 s each on 16 vCPUs (AMD EPYC).", "single points with a core hole in r²SCAN, then LAK, then HSE06, in VASP, 2 runs (163 atoms): 3,633 to 4,488 s each on 16 vCPUs (AMD EPYC).", "LAK ground state, with core levels and field gradients, in VASP (163 atoms): 709 s on 16 vCPUs (AMD EPYC).", "HSE06 ground state, with core levels and field gradients, in VASP (163 atoms): 4,106 s on 16 vCPUs (AMD EPYC)."]}